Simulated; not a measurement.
{"series": "Metals under a silica sheet that faces them with 4 methyl groups", "what_changes": "the metal, and with it the sheet's lattice", "about": "These values are gathered from the members' own records, and the series may have further members that aren't given here. A pair of members is compared in the methods that have both. The methods disagree on it if two put it in opposite orders, each by more than any stated margin, and it's otherwise too close to tell if one is within that margin. Signs are counted likewise. A percentage is null where the mean size is within the margin. Agreement between methods doesn't show that they're right.", "quantities": [{"quantity": "the work of adhesion, in J/m²", "methods_and_checks": ["One (111) layer of cristobalite, Si8O12 in a cell, with four methyl groups on its far side, stands for a low-k film. It takes the lattice of a slab of four metal layers, of which two are held. A real film is amorphous, porous and thicker, and a deposited metal can react with it. Plane-wave PAW calculations in the DFT code, at 0 K and with no zero-point energy, in a cell 30 Å high with a dipole correction, and a smooth cutoff centred on 570 eV. The structures were relaxed in r²SCAN+rVV10, with 3×3 k-points and 0.25 eV of Gaussian smearing. The values are single points on those, at that lattice. The functionals have 4×4 or 5×5 k-points and 0.2 eV of Gaussian smearing, extrapolated to none, and a search for lower electronic states. The RPA is on PBEsol's orbitals, without spin, on 3×3 k-points with 0.1 eV of Fermi–Dirac smearing and a screening cutoff of 200 eV. This sort has had no lab check, as a brief search found no measured work of adhesion on a low-k film. The nearest value that we have, compared after ours were known, is 0.8 J/m² for solid Cu on SiO2 at 500 °C (Furuya 1995, doi:10.1063/1.360604, from its abstract). For Cu under the hydroxylated sheet the RPA is 82% below that, and r²SCAN+rVV10 63%, though that silica's surface groups are unknown to us."], "members": [{"member": "Cu(111) under a silica sheet that faces it with 4 methyl groups", "note": "In RPA the DFT code warned of large_rpa_mesh_correction.", "r²SCAN+rVV10": 0.193, "r²SCAN": 0.053, "rev-vdW-DF2": 0.138, "RPBE+D4": 0.207, "RPA": 0.102}, {"member": "Ir(111) under a silica sheet that faces it with 4 methyl groups", "note": "In RPA the DFT code warned of large_rpa_mesh_correction.", "r²SCAN+rVV10": 0.228, "r²SCAN": 0.053, "rev-vdW-DF2": 0.161, "RPBE+D4": 0.251, "RPA": 0.137}, {"member": "Mo(110) under a silica sheet that faces it with 4 methyl groups", "note": "In RPBE+D4 the DFT code warned of dispersion_reference_change. In RPA the DFT code warned of large_rpa_mesh_correction.", "r²SCAN+rVV10": 0.198, "r²SCAN": 0.036, "rev-vdW-DF2": 0.151, "RPBE+D4": 0.22, "RPA": 0.103}, {"member": "Rh(111) under a silica sheet that faces it with 4 methyl groups", "note": "In r²SCAN+rVV10 one of the cells is magnetic, with 18.8 μB in all. In r²SCAN one of the cells is magnetic, with 18.9 μB in all. In RPA the DFT code warned of large_rpa_mesh_correction.", "r²SCAN+rVV10": 0.262, "r²SCAN": 0.073, "rev-vdW-DF2": 0.181, "RPBE+D4": 0.311, "RPA": 0.145}, {"member": "Ru(0001) under a silica sheet that faces it with 4 methyl groups", "note": "In RPA the DFT code warned of large_rpa_mesh_correction.", "r²SCAN+rVV10": 0.221, "r²SCAN": 0.043, "rev-vdW-DF2": 0.152, "RPBE+D4": 0.204, "RPA": 0.116}], "agreement": {"margin": 0.01, "all methods": {"on_each_member's_sign": {"agree": 5, "disagree": 0}, "on_each_pair's_order": {"agree": 3, "disagree": 2, "too_close_to_tell": 5}}, "r²SCAN against r²SCAN+rVV10": {"on_each_member's_sign": {"agree": 5, "disagree": 0}, "on_each_pair's_order": {"agree": 5, "disagree": 0, "too_close_to_tell": 5}, "mean_difference": -0.169, "mean_absolute_difference_as_percent_of_the_mean_size": 76.6, "mean_absolute_difference_in_changes_between_members_as_percent_of_their_mean_size": 67.9}, "rev-vdW-DF2 against r²SCAN+rVV10": {"on_each_member's_sign": {"agree": 5, "disagree": 0}, "on_each_pair's_order": {"agree": 6, "disagree": 0, "too_close_to_tell": 4}, "mean_difference": -0.0638, "mean_absolute_difference_as_percent_of_the_mean_size": 28.9, "mean_absolute_difference_in_changes_between_members_as_percent_of_their_mean_size": 48.8}, "RPBE+D4 against r²SCAN+rVV10": {"on_each_member's_sign": {"agree": 5, "disagree": 0}, "on_each_pair's_order": {"agree": 6, "disagree": 1, "too_close_to_tell": 3}, "mean_difference": 0.0182, "mean_absolute_difference_as_percent_of_the_mean_size": 11.3, "mean_absolute_difference_in_changes_between_members_as_percent_of_their_mean_size": 83.9}, "RPA against r²SCAN+rVV10": {"on_each_member's_sign": {"agree": 5, "disagree": 0}, "on_each_pair's_order": {"agree": 7, "disagree": 0, "too_close_to_tell": 3}, "mean_difference": -0.0998, "mean_absolute_difference_as_percent_of_the_mean_size": 45.3, "mean_absolute_difference_in_changes_between_members_as_percent_of_their_mean_size": 39.3}}}]}